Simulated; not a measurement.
{"material": "amorphous Ta₀.₇Y₀.₃O₂.₂ on GaN", "family": "amorphous insulators on GaN and silicon carbide", "design": {"channel": "GaN", "host": "Ta", "guest": "Y", "share": 0.3, "nitrogen": 0}, "what": "one cell of amorphous Ta₀.₇Y₀.₃O₂.₂", "formula": "Ta21Y9O66", "method": "Quenched from the melt with the learned potential PET-MAD, which also gave the vibrations, and relaxed with its cell in r²SCAN (our DFT code). The gap with vibrations is from one snapshot, so its difference from the gap at rest is noisy. A gap is at Γ. It passes over one filled level for every 20 anions, and up to as many empty ones that are spread over fewer than ten atoms. The optical permittivity is from r²SCAN in VASP.", "check_against_measurements": {"summary": "Barriers for holes were compared with 18 photoemission values from three groups, mostly of simple oxides on GaN. A change of insulator within one group's values was 0.63 eV off, against 1.03 eV for predicting no change, but among the metal oxides alone it was hardly better than predicting no change. Barriers for electrons failed the same check (1.6 eV off, no better than no change), and oxynitrides, the interface's own dipole and the other properties are unchecked.", "properties": {"barrier for holes": {"bar": "missed, with an error in a change of 0.63 eV, where 0.5 was allowed and predicting no change gives 1.03", "least_change_taken_as_resolved": "0.65 eV"}}, "failed": {"barrier for electrons": "an error in a change of 1.63 eV, against a bar of 0.50 and 1.60 for predicting no change"}}, "known_limit": "Against 12 measured cases on GaN and SiC, ten of this method's conduction edges were within about 0.8 eV, as often high as low. MgO's was about 3 eV too low, and that of an oxide of Al and Ti 1.5 eV too high. So a change in the barrier for electrons between insulators was no better than predicting none.", "caveats": ["By our own rule, a cell is partly crystallised if its cations' strongest Bragg peak is over half a perfect crystal's. Glassy ones have 0.15 to 0.4 of it, and some lie between.", "The hybrid's gaps of these glasses can miss those of real films by about 2 eV either way. Silica's is 9.9 eV against a measured 8.9 (Afanas'ev and Stesmans, 2000), and MgO's barriers on GaN are 2.3 eV for holes and 0.1 for electrons, against a measured 1.2 and 2.8 (Supardan and colleagues, 2019)."], "quench_ps": 14.4, "partly_crystallised": false, "density_g_cm3": 6.774, "optical_permittivity_zz": 3.863, "gap_ev": {"r2scan": 4.003, "hse06": 5.071, "dielectric_dependent_pbe0": 5.923, "dielectric_dependent_pbe0_with_vibrations": 5.665}, "cations": {"Ta": {"anions_around": 5.524, "median_bond_angstrom": 1.96}, "Y": {"anions_around": 6.667, "median_bond_angstrom": 2.306}}, "largest_force_left_ev_angstrom": 0.022, "structure_from_learned_potential": {"lattice_angstrom": [[11.203, 0.0, 0.0], [0.0, 11.203, 0.0], [0.0, 0.0, 11.203]], "sites_fractional": [["O", 0.3032, 0.8298, 0.6662], ["Y", 0.0832, 0.8133, 0.7982], ["O", 0.8058, 0.1314, 0.7916], ["O", 0.97, 0.1816, 0.2573], ["Ta", 0.0651, 0.5377, 0.3802], ["Ta", 0.2833, 0.7878, 0.0268], ["O", 0.9885, 0.8785, 0.6086], ["O", 0.303, 0.5258, 0.6215], ["O", 0.7821, 0.4136, 0.4367], ["O", 0.3706, 0.2153, 0.3606], ["Ta", 0.9224, 0.0156, 0.2734], ["O", 0.3188, 0.6101, 0.076], ["Y", 0.4438, 0.5489, 0.9115], ["O", 0.021, 0.5056, 0.5411], ["O", 0.5222, 0.4489, 0.4671], ["Ta", 0.6505, 0.4458, 0.345], ["Ta", 0.5368, 0.7176, 0.211], ["O", 0.9611, 0.6698, 0.3533], ["Ta", 0.7375, 0.5269, 0.0375], ["O", 0.0464, 0.3743, 0.3364], ["O", 0.5301, 0.1828, 0.8637], ["Ta", 0.1257, 0.2554, 0.2215], ["O", 0.6889, 0.2024, 0.0201], ["O", 0.4281, 0.8151, 0.1195], ["O", 0.7505, 0.6209, 0.8773], ["O", 0.1251, 0.7321, 0.9857], ["O", 0.604, 0.3283, 0.6652], ["O", 0.9331, 0.1225, 0.9981], ["O", 0.3899, 0.0519, 0.7117], ["O", 0.375, 0.2678, 0.6173], ["Ta", 0.2226, 0.9418, 0.3259], ["O", 0.2424, 0.9041, 0.8967], ["O", 0.9401, 0.9125, 0.1508], ["O", 0.0781, 0.3582, 0.7242], ["O", 0.9587, 0.1517, 0.5265], ["O", 0.4578, 0.4597, 0.2211], ["O", 0.0754, 0.289, 0.072], ["O", 0.7684, 0.1009, 0.2358], ["O", 0.835, 0.3985, 0.9707], ["Ta", 0.3013, 0.546, 0.2319], ["Ta", 0.8424, 0.5697, 0.7563], ["Ta", 0.1532, 0.5131, 0.7185], ["O", 0.5454, 0.0515, 0.1877], ["O", 0.2628, 0.3669, 0.2205], ["O", 0.6881, 0.9757, 0.9853], ["Y", 0.6939, 0.3022, 0.8417], ["O", 0.23, 0.5634, 0.4086], ["Ta", 0.5935, 0.7237, 0.6243], ["Y", 0.9192, 0.3382, 0.5557], ["O", 0.1431, 0.6796, 0.6474], ["O", 0.2017, 0.8483, 0.1806], ["O", 0.2142, 0.798, 0.4309], ["O", 0.2317, 0.5258, 0.8551], ["O", 0.7388, 0.4338, 0.1857], ["O", 0.4124, 0.3875, 0.801], ["Y", 0.8374, 0.2651, 0.1242], ["Ta", 0.385, 0.2186, 0.7866], ["O", 0.0855, 0.0694, 0.735], ["O", 0.0011, 0.6053, 0.7897], ["O", 0.6364, 0.6111, 0.3191], ["Ta", 0.0585, 0.0307, 0.5768], ["O", 0.4358, 0.2142, 0.0818], ["O", 0.5921, 0.6338, 0.0765], ["O", 0.3786, 0.9608, 0.355], ["O", 0.6281, 0.8432, 0.267], ["O", 0.6725, 0.8136, 0.5138], ["Ta", 0.832, 0.0215, 0.911], ["O", 0.189, 0.1001, 0.2384], ["O", 0.5966, 0.2871, 0.2902], ["O", 0.4577, 0.9812, 0.9358], ["O", 0.9186, 0.8901, 0.861], ["O", 0.8535, 0.6351, 0.0889], ["O", 0.5428, 0.5685, 0.7053], ["Y", 0.0082, 0.7251, 0.1433], ["O", 0.4542, 0.7075, 0.5326], ["Ta", 0.395, 0.9005, 0.801], ["O", 0.0406, 0.9561, 0.3801], ["Y", 0.4019, 0.0957, 0.5074], ["O", 0.209, 0.0404, 0.4984], ["O", 0.8094, 0.9402, 0.3782], ["O", 0.2532, 0.2029, 0.8793], ["O", 0.8267, 0.4091, 0.7173], ["Ta", 0.4778, 0.4217, 0.6271], ["Ta", 0.6479, 0.005, 0.3149], ["Y", 0.8639, 0.7853, 0.4868], ["Ta", 0.558, 0.092, 0.0223], ["O", 0.3906, 0.7404, 0.8914], ["Ta", 0.4387, 0.2866, 0.2317], ["O", 0.5873, 0.0647, 0.4518], ["O", 0.396, 0.6691, 0.2974], ["O", 0.5467, 0.8371, 0.7349], ["O", 0.1264, 0.5724, 0.2108], ["Ta", 0.283, 0.7028, 0.5489], ["O", 0.6049, 0.4466, 0.9461], ["Y", 0.0657, 0.2218, 0.8713], ["O", 0.7774, 0.659, 0.6296]]}, "structure_after_r2scan": {"lattice_angstrom": [[11.273, 0.387, 0.394], [0.387, 11.085, -0.208], [0.394, -0.208, 11.126]], "sites_fractional": [["O", 0.2935, 0.8303, 0.6798], ["Y", 0.0909, 0.8255, 0.8051], ["O", 0.8089, 0.0992, 0.7839], ["O", 0.954, 0.1997, 0.2816], ["Ta", 0.0629, 0.5541, 0.3941], ["Ta", 0.2753, 0.7892, 0.0331], ["O", 0.9828, 0.8838, 0.6258], ["O", 0.3174, 0.5264, 0.6258], ["O", 0.7659, 0.4236, 0.4103], ["O", 0.3618, 0.2105, 0.3607], ["Ta", 0.9242, 0.0255, 0.2832], ["O", 0.3233, 0.6083, 0.0788], ["Y", 0.4583, 0.5494, 0.9106], ["O", 0.9823, 0.5274, 0.5485], ["O", 0.5142, 0.4464, 0.4622], ["Ta", 0.6331, 0.449, 0.3258], ["Ta", 0.5288, 0.7279, 0.2024], ["O", 0.9592, 0.6883, 0.3593], ["Ta", 0.7505, 0.5206, 0.0148], ["O", 0.0465, 0.384, 0.3582], ["O", 0.5479, 0.1723, 0.8464], ["Ta", 0.1214, 0.2589, 0.2321], ["O", 0.7021, 0.1871, 0.0018], ["O", 0.4175, 0.8234, 0.1184], ["O", 0.7674, 0.6049, 0.8589], ["O", 0.1265, 0.7339, 0.9886], ["O", 0.629, 0.321, 0.6436], ["O", 0.9385, 0.1215, 0.9935], ["O", 0.3878, 0.049, 0.7113], ["O", 0.3927, 0.2641, 0.6212], ["Ta", 0.2136, 0.9359, 0.3393], ["O", 0.2396, 0.9143, 0.9166], ["O", 0.9556, 0.9157, 0.16], ["O", 0.1143, 0.3608, 0.7387], ["O", 0.9418, 0.1587, 0.5544], ["O", 0.4538, 0.4453, 0.2255], ["O", 0.0653, 0.288, 0.087], ["O", 0.7723, 0.0963, 0.2191], ["O", 0.8531, 0.3794, 0.9564], ["Ta", 0.3028, 0.5435, 0.2326], ["Ta", 0.8687, 0.5633, 0.7268], ["Ta", 0.1727, 0.5141, 0.7397], ["O", 0.5361, 0.0827, 0.1876], ["O", 0.2593, 0.3574, 0.219], ["O", 0.683, 0.9621, 0.9912], ["Y", 0.7124, 0.2884, 0.8195], ["O", 0.2258, 0.5647, 0.4191], ["Ta", 0.5974, 0.7184, 0.6158], ["Y", 0.9009, 0.3413, 0.5092], ["O", 0.1467, 0.6772, 0.6576], ["O", 0.1928, 0.8393, 0.1941], ["O", 0.2099, 0.7997, 0.4457], ["O", 0.2494, 0.5334, 0.8711], ["O", 0.7261, 0.4336, 0.165], ["O", 0.43, 0.3844, 0.8024], ["Y", 0.8358, 0.2601, 0.1207], ["Ta", 0.3958, 0.2161, 0.7902], ["O", 0.0855, 0.0635, 0.7508], ["O", 0.0097, 0.5949, 0.7982], ["O", 0.6123, 0.6168, 0.3097], ["Ta", 0.0457, 0.0343, 0.5936], ["O", 0.4362, 0.2276, 0.0619], ["O", 0.5928, 0.6354, 0.067], ["O", 0.3693, 0.9528, 0.3515], ["O", 0.6238, 0.8534, 0.2476], ["O", 0.6661, 0.8081, 0.4995], ["Ta", 0.8295, 0.0216, 0.9229], ["O", 0.1716, 0.0951, 0.2494], ["O", 0.5988, 0.2809, 0.2815], ["O", 0.4541, 0.9893, 0.933], ["O", 0.9196, 0.8792, 0.884], ["O", 0.8561, 0.6238, 0.0825], ["O", 0.55, 0.5644, 0.6976], ["Y", 0.999, 0.7168, 0.1431], ["O", 0.455, 0.7075, 0.5341], ["Ta", 0.3891, 0.9018, 0.8057], ["O", 0.0259, 0.9599, 0.4003], ["Y", 0.3877, 0.0912, 0.507], ["O", 0.1954, 0.0456, 0.5047], ["O", 0.7997, 0.9556, 0.3787], ["O", 0.2599, 0.2098, 0.8862], ["O", 0.8435, 0.4005, 0.6994], ["Ta", 0.4929, 0.4139, 0.6258], ["Ta", 0.6456, 0.0126, 0.3012], ["Y", 0.8593, 0.8098, 0.4977], ["Ta", 0.5593, 0.0936, 0.0076], ["O", 0.3936, 0.7428, 0.8927], ["Ta", 0.4427, 0.2662, 0.2289], ["O", 0.575, 0.067, 0.4439], ["O", 0.386, 0.6713, 0.2921], ["O", 0.5443, 0.8353, 0.7318], ["O", 0.1249, 0.5687, 0.2215], ["Ta", 0.287, 0.6981, 0.5546], ["O", 0.6222, 0.4397, 0.9317], ["Y", 0.0708, 0.23, 0.8809], ["O", 0.7804, 0.6718, 0.6294]]}, "run_times": ["r²SCAN and HSE06 on the channel's crystal in our DFT code (4 atoms): 11 s on 16 vCPUs (Intel Xeon).", "melt, quench and vibrations of the glass with PET-MAD, 6 runs (96 atoms): 1,650 to 1,811 s each on 4 vCPUs (AMD EPYC).", "r²SCAN relaxation of the glass in our DFT code, 6 runs (96 atoms): 253 to 549 s each on 16 vCPUs (AMD EPYC, Intel Xeon).", "levels of the glass in our DFT code, once with HSE06 and twice with dielectric-dependent PBE0, 6 runs (96 atoms): 205 to 773 s each on 16 vCPUs (AMD EPYC, Intel Xeon).", "melt and quench of the insulator on the channel with PET-MAD, 10 runs (273 atoms): 697 to 4,162 s each on 16 vCPUs (AMD EPYC, Intel Xeon).", "r²SCAN relaxation of the stack in our DFT code, 10 runs (363 atoms): 360 to 824 s each on 16 vCPUs (AMD EPYC, Intel Xeon)."]}